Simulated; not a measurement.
{"material": "amorphous Si₃₀Ge₂₀Se₃₁Te₁₉", "family": "selector and phase-change alloys", "design": {"base": "Ge", "second": "Si", "second_percent": 30, "third": "Te", "third_percent": 19, "fourth": "Se", "fourth_percent": 31}, "nominal_atomic_percent": {"Ge": 20.0, "Se": 31.0, "Si": 30.0, "Te": 19.0}, "method": "One cell of this glass, which learned potentials quenched from the melt and DFT then relaxed. One cell's values scatter about the glass's. The melts were cooled under a load, which was chosen to bring six trial glasses near their measured densities. So fast a quench leaves more disorder than a real glass has, and the composition may really crystallise or unmix. VASP then calculated the cells in r²SCAN+rVV10 at one k-point, without spin. A learned potential proposes how the ions follow a strain or a field, and directions in which it slides are pinned. That can leave one cell's modulus a fifth too high. The moduli are Voigt's averages, an upper bound. Neighbours are counted within 0.4 Å of the sum of their covalent radii but not across four-membered rings, and their means are over the atoms. The mean bond length averages each kind of bond's median. The formation energy is from the elements' crystals and molecules, with no correction. The electrons' responses are plain r²SCAN's. The spectrum is of independent electrons on a finer mesh, with the empty bands raised by HSE06's shift. Tauc's line is fitted where α is 100,000 to 400,000 per cm. The index is at 1550 nm, from that spectrum alone. The index leaves out the defects' absorption, below the Tauc gap or under 0.25 eV in r²SCAN. A nearly gapless cell's index can be a fifth from the others'.", "check_against_measurements": {"summary": "Against measurements on chalcogenide films and glasses, this method's mean error, and its root-mean-square error in a change, were: density 3% low and 4% (32 cases, and 1 with no value); Young's modulus 14% low and 20% (32 cases); index 7% high and 11% (18 cases); dielectric constant κ 4% high and 24% (8 cases, and 2 with no value); Tauc gap 22% low and 29% (27 cases). Over amorphous materials of all sorts, they were 1% high and 2% for 50 bond lengths, and 1% high and 13% for 53 coordination numbers. Between like materials the Tauc gap did no better than predicting no change. There were too few cases to judge dielectric constant κ. No formation energy or thermal conductivity was compared.", "properties": {"density": {"bar": "met", "least_change_taken_as_resolved": "10%"}, "Young's modulus": {"bar": "missed, with an error in a change of 20%, against a bar of 13% and 44% for predicting no change", "least_change_taken_as_resolved": "22%"}, "refractive index": {"bar": "missed, with an error in a change of 11%, against a bar of 3.5% and 22% for predicting no change", "least_change_taken_as_resolved": "13%"}, "mean bond length": {"bar": "missed, with an error in a change of 2.7% among films, against a bar of 2% and 22% for predicting no change", "least_change_taken_as_resolved": "4%"}, "mean coordination number": {"bar": "missed, with an error in a change of 13% (15% among films), against a bar of 10% and 69% for predicting no change", "least_change_taken_as_resolved": "17%"}}, "failed": {"Tauc gap, between like materials": "an error in a change of 29%, against a bar of 9% and 24% for predicting no change"}}, "atoms_in_the_cell": {"Ge": 20, "Se": 31, "Si": 30, "Te": 19}, "density_g_per_cm3": 4.119, "youngs_modulus_gpa": 29.137, "mean_coordination": 3.0, "mean_bond_length_angstrom": 2.447, "formation_energy_ev_per_atom": -0.117, "refractive_index": 3.063, "tauc_gap_ev": 1.109, "bulk_modulus_gpa": 21.588, "shear_modulus_gpa": 11.426, "electronic_dielectric_constant": 8.908, "hse06_gap_between_levels_at_gamma_ev": 0.853, "failures": [], "structure_from_the_learned_potential": {"cubic_cell_side_angstrom": 14.28, "positions_angstrom": {"Ge": [[0.948, 12.408, 10.536], [8.204, 10.682, 3.13], [2.854, 0.296, 7.707], [5.608, 2.829, 0.859], [4.809, 11.922, 11.843], [8.778, 0.439, 11.741], [10.992, 11.692, 5.697], [5.837, 12.713, 5.242], [4.651, 8.48, 0.035], [3.006, 9.633, 7.462], [7.076, 12.865, 11.394], [10.187, 10.444, 12.527], [4.216, 7.401, 7.157], [3.434, 2.601, 13.902], [2.781, 3.839, 11.85], [5.995, 2.78, 3.335], [10.26, 11.305, 8.794], [4.612, 10.181, 10.071], [3.878, 0.166, 5.508], [1.071, 12.84, 8.013]], "Se": [[0.284, 2.665, 4.341], [1.426, 7.409, 5.237], [13.485, 5.708, 6.705], [13.213, 7.231, 10.31], [10.661, 13.437, 3.493], [0.529, 8.778, 1.805], [2.49, 0.211, 2.287], [13.423, 9.698, 7.17], [1.635, 7.368, 12.701], [6.089, 8.139, 5.593], [11.839, 7.911, 4.322], [4.258, 4.2, 6.182], [8.218, 5.245, 5.504], [6.371, 8.004, 12.541], [12.688, 6.618, 13.989], [11.359, 4.598, 3.392], [9.672, 6.924, 11.501], [6.122, 5.056, 0.162], [12.567, 1.557, 1.292], [11.21, 4.162, 9.169], [10.359, 7.344, 7.962], [2.322, 9.607, 9.834], [10.32, 10.279, 2.01], [13.777, 0.143, 11.145], [1.942, 3.601, 1.214], [5.716, 8.076, 9.188], [9.434, 6.803, 0.786], [10.366, 2.066, 6.003], [7.264, 0.303, 6.031], [10.467, 3.659, 12.97], [3.373, 10.301, 3.7]], "Si": [[1.947, 13.648, 4.356], [3.004, 6.151, 11.328], [4.127, 3.072, 10.008], [11.765, 10.182, 3.824], [13.955, 10.618, 2.934], [2.185, 8.391, 3.317], [13.534, 7.825, 5.818], [11.298, 5.38, 7.212], [14.024, 6.128, 12.185], [3.036, 3.884, 8.131], [3.122, 13.55, 11.153], [10.826, 2.625, 2.325], [9.805, 1.26, 3.928], [8.087, 5.039, 1.342], [10.263, 4.268, 5.38], [7.099, 4.999, 3.513], [9.317, 3.18, 0.626], [5.786, 7.029, 3.673], [1.436, 11.358, 4.378], [11.148, 6.349, 9.872], [10.616, 5.91, 13.341], [4.003, 2.436, 4.656], [11.921, 13.223, 11.111], [14.184, 0.416, 4.646], [5.272, 6.707, 11.044], [4.206, 0.72, 9.662], [2.2, 2.337, 3.113], [12.802, 14.1, 2.768], [1.124, 10.834, 6.652], [7.479, 0.876, 3.842]], "Te": [[6.288, 4.407, 10.515], [7.68, 1.319, 0.142], [4.821, 11.524, 7.837], [13.706, 12.381, 1.163], [10.298, 13.963, 9.32], [1.15, 2.301, 8.049], [12.29, 10.744, 10.698], [10.53, 13.158, 13.237], [13.229, 14.044, 6.894], [0.165, 3.658, 11.907], [4.157, 11.128, 14.16], [6.816, 13.004, 2.538], [6.701, 8.693, 1.96], [6.618, 0.091, 9.277], [2.429, 0.262, 13.36], [3.565, 6.415, 2.657], [2.064, 6.099, 8.958], [8.544, 10.606, 5.674], [8.242, 10.638, 10.571]]}}, "structure_relaxed_by_dft": {"cubic_cell_side_angstrom": 14.244, "positions_angstrom": {"Ge": [[0.974, 12.276, 10.521], [8.201, 10.623, 3.258], [2.805, 0.326, 7.692], [5.578, 2.82, 0.857], [4.77, 12.117, 11.924], [8.875, 0.403, 11.741], [11.052, 11.572, 5.784], [5.792, 12.652, 5.299], [4.531, 8.645, 0.093], [3.109, 9.546, 7.535], [7.074, 12.94, 11.375], [10.008, 10.318, 12.517], [4.303, 7.26, 7.195], [3.404, 2.594, 13.86], [2.775, 3.898, 11.841], [6.01, 2.738, 3.329], [10.246, 11.166, 8.819], [4.747, 10.219, 10.191], [3.875, 0.143, 5.512], [1.114, 12.777, 8.025]], "Se": [[0.308, 2.587, 4.283], [1.499, 7.347, 5.194], [13.476, 5.656, 6.683], [13.144, 7.192, 10.244], [10.672, 13.377, 3.518], [0.538, 8.737, 1.784], [2.551, 0.14, 2.231], [13.467, 9.647, 7.164], [1.598, 7.423, 12.635], [5.956, 8.169, 5.437], [11.871, 7.86, 4.319], [4.156, 4.234, 6.108], [8.24, 5.336, 5.414], [6.214, 8.133, 12.525], [12.626, 6.655, 13.932], [11.392, 4.577, 3.324], [9.583, 6.896, 11.454], [6.129, 5.035, 0.12], [12.509, 1.491, 1.234], [11.088, 4.156, 9.09], [10.352, 7.379, 7.913], [2.423, 9.667, 9.907], [10.295, 10.218, 2.085], [13.671, 0.081, 11.09], [1.867, 3.543, 1.208], [5.765, 7.995, 9.141], [9.407, 6.808, 0.782], [10.338, 2.098, 5.956], [7.256, 0.287, 6.041], [10.446, 3.661, 12.902], [3.416, 10.239, 3.622]], "Si": [[1.991, 13.545, 4.296], [2.967, 6.195, 11.269], [4.064, 3.106, 9.981], [11.79, 10.136, 3.863], [13.959, 10.569, 2.942], [2.221, 8.328, 3.266], [13.572, 7.774, 5.804], [11.263, 5.397, 7.152], [13.966, 6.16, 12.14], [2.972, 3.899, 8.093], [3.03, 13.603, 11.155], [10.818, 2.598, 2.296], [9.804, 1.233, 3.898], [8.09, 5.027, 1.31], [10.257, 4.296, 5.304], [7.106, 4.976, 3.454], [9.317, 3.171, 0.602], [5.788, 7.019, 3.548], [1.49, 11.267, 4.381], [11.071, 6.338, 9.825], [10.574, 5.913, 13.288], [3.995, 2.416, 4.631], [11.848, 13.073, 11.151], [14.198, 0.339, 4.607], [5.228, 6.724, 11.013], [4.119, 0.781, 9.654], [2.234, 2.266, 3.064], [12.799, 14.033, 2.754], [1.224, 10.77, 6.667], [7.489, 0.8, 3.848]], "Te": [[6.237, 4.376, 10.57], [7.683, 1.31, 0.152], [4.848, 11.541, 7.886], [13.724, 12.314, 1.145], [10.264, 13.86, 9.299], [1.073, 2.309, 7.995], [12.233, 10.598, 10.806], [10.459, 12.999, 13.301], [13.222, 13.925, 6.848], [0.168, 3.694, 11.926], [4.016, 11.3, 14.2], [6.799, 12.892, 2.518], [6.785, 8.734, 1.863], [6.552, 0.264, 9.318], [1.996, 0.522, 13.127], [3.587, 6.363, 2.513], [2.02, 6.133, 8.899], [8.554, 10.556, 5.8], [8.134, 10.655, 10.492]]}}, "run_times": ["melt and quench on a learned NEP in LAMMPS, and an anneal on PET-MAD-S 1.6, 6 runs (100 atoms): 783 to 899 s each on 4 vCPUs (Intel Xeon).", "r²SCAN+rVV10 relaxation in VASP, 6 runs (100 atoms): 367 to 1,435 s each on 16 vCPUs (AMD EPYC, Intel Xeon).", "r²SCAN response to a field in VASP, with no result, 2 runs: 96 to 2,701 s each on 16 vCPUs (AMD EPYC, Intel Xeon).", "r²SCAN+rVV10 elastic constants in VASP, 6 runs (100 atoms): 632 to 953 s each on 16 vCPUs (AMD EPYC, Intel Xeon).", "HSE06 levels in VASP, 4 runs (100 atoms): 135 to 361 s each on 16 vCPUs (AMD EPYC, Intel Xeon).", "r²SCAN optical spectrum in VASP, 4 runs (100 atoms): 414 to 657 s each on 16 vCPUs (AMD EPYC, Intel Xeon).", "r²SCAN response to a field in VASP, 2 runs (100 atoms): 1,214 to 2,034 s each on 16 vCPUs (AMD EPYC, Intel Xeon).", "r²SCAN+rVV10 force constants in VASP, 2 runs (100 atoms): 316 to 404 s each on 16 vCPUs (Intel Xeon)."]}